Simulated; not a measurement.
{"series": "Loss of NMe2 from M(SiH3)(NMe2)3 as a radical, in the gas", "what_changes": "the central atom, M", "about": "These values are gathered from the members' own records, and the series may have further members that aren't given here. A pair of members is compared in the methods that have both. The methods disagree on it if two put it in opposite orders, each by more than any stated margin, and it's otherwise too close to tell if one is within that margin. Signs are counted likewise. A percentage is null where the mean size is within the margin. Agreement between methods doesn't show that they're right.", "quantities": [{"quantity": "the reaction's enthalpy at 298 K, in kJ/mol", "methods_and_checks": [{"for": ["Ti(SiH3)(NMe2)3", "Zr(SiH3)(NMe2)3", "Hf(SiH3)(NMe2)3"], "about": "Single points, in Gaussian bases, on PBE0-D3(BJ) structures, with shared vibrational and spin–orbit terms. CCSD(T) is in a triple-zeta basis, with MP2's correction to quadruple zeta. A member may never have been made. The check that follows covers only the members that are marked as within it. On 30 measured transition metals' bond enthalpies (nearly all to F, Cl or methyl, and none of them to Zr or Hf), ωB97M-V is off by a mean of 18 kJ/mol (4.8%), and passes the marks that were set beforehand."}, {"for": ["Si(SiH3)(NMe2)3"], "about": "Single points, in Gaussian bases, on PBE0-D3(BJ) structures, with shared vibrational and spin–orbit terms. CCSD(T) is in a triple-zeta basis, with MP2's correction to quadruple zeta. A member may never have been made. The check that follows covers only the members that are marked as within it. On 36 measured main-group bond enthalpies (nearly all to H, halogens or alkyls, and none of them to Ga or In), ωB97M-V is off by a mean of 10 kJ/mol (3.1%), and passes the marks that were set beforehand."}], "members": [{"member": "Ti(SiH3)(NMe2)3", "note": "ωB97M-V's reaction energy is 39 kJ/mol below CCSD(T)'s 391 (both electronic), so the main value is unsure.", "ωB97M-V": 339.7, "PBE0-D3(BJ)": 337.8, "r²SCAN-D4": 349.1, "ωB97M(2)": 372.0, "CCSD(T)": 379.0}, {"member": "Zr(SiH3)(NMe2)3", "ωB97M-V": 394.7, "PBE0-D3(BJ)": 378.8, "r²SCAN-D4": 369.0, "ωB97M(2)": 403.7, "CCSD(T)": 403.6}, {"member": "Hf(SiH3)(NMe2)3", "ωB97M-V": 423.3, "PBE0-D3(BJ)": 404.6, "r²SCAN-D4": 395.2, "ωB97M(2)": 433.8, "CCSD(T)": 431.3}, {"member": "Si(SiH3)(NMe2)3", "ωB97M-V": 392.4, "PBE0-D3(BJ)": 365.3, "r²SCAN-D4": 349.0, "ωB97M(2)": 394.2, "CCSD(T)": 390.8}], "agreement": {"margin": 4.0, "all methods": {"on_each_member's_sign": {"agree": 4, "disagree": 0}, "on_each_pair's_order": {"agree": 4, "disagree": 0, "too_close_to_tell": 2}}, "PBE0-D3(BJ) against ωB97M-V": {"on_each_member's_sign": {"agree": 4, "disagree": 0}, "on_each_pair's_order": {"agree": 5, "disagree": 0, "too_close_to_tell": 1}, "mean_difference": -15.9, "mean_absolute_difference_as_percent_of_the_mean_size": 4.1, "mean_absolute_difference_in_changes_between_members_as_percent_of_their_mean_size": 31.0}, "r²SCAN-D4 against ωB97M-V": {"on_each_member's_sign": {"agree": 4, "disagree": 0}, "on_each_pair's_order": {"agree": 4, "disagree": 0, "too_close_to_tell": 2}, "mean_difference": -21.9, "mean_absolute_difference_as_percent_of_the_mean_size": 6.9, "mean_absolute_difference_in_changes_between_members_as_percent_of_their_mean_size": 63.5}, "ωB97M(2) against ωB97M-V": {"on_each_member's_sign": {"agree": 4, "disagree": 0}, "on_each_pair's_order": {"agree": 5, "disagree": 0, "too_close_to_tell": 1}, "mean_difference": 13.4, "mean_absolute_difference_as_percent_of_the_mean_size": 3.5, "mean_absolute_difference_in_changes_between_members_as_percent_of_their_mean_size": 36.7}, "CCSD(T) against ωB97M-V": {"on_each_member's_sign": {"agree": 4, "disagree": 0}, "on_each_pair's_order": {"agree": 5, "disagree": 0, "too_close_to_tell": 1}, "mean_difference": 13.7, "mean_absolute_difference_as_percent_of_the_mean_size": 3.7, "mean_absolute_difference_in_changes_between_members_as_percent_of_their_mean_size": 48.8}}}, {"quantity": "the length of the bond that breaks, in Å", "methods_and_checks": ["Relaxed in PBE0-D3(BJ), in the DFT code. On 33 measured gas-phase bond lengths, PBE0-D3(BJ) is off by a mean of 0.009 Å (0.5%), and passes the marks that were set beforehand."], "members": [{"member": "Ti(SiH3)(NMe2)3", "PBE0-D3(BJ)": 1.878}, {"member": "Zr(SiH3)(NMe2)3", "PBE0-D3(BJ)": 2.023}, {"member": "Hf(SiH3)(NMe2)3", "PBE0-D3(BJ)": 2.011}, {"member": "Si(SiH3)(NMe2)3", "PBE0-D3(BJ)": 1.725}]}]}